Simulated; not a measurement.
{"formula": "C2H8Cl3MnN", "space_group": "P2_1/c", "property": "electric field gradients and quadrupole couplings", "method": {"name": "r²SCAN+rVV10", "program": "dft", "known_error": "In our tests on 74 crystals, none a known magnet or with a U, 83 quadrupole couplings lay typically 10% from the measured ones, but small ones can be far off, and in four salts with nearly degenerate d orbitals Fe's Mössbauer splittings were mostly 1.6 to 3 times too large."}, "notes": ["The gradients are for atoms at rest. Vzz is the tensor's principal value of largest size. A coupling is the size of eQVzz/h, for the isotope's tabulated quadrupole moment Q (Stone, IAEA, INDC(NDS)-0833, 2021). A site's number counts its element's sites in the structure's order.", "The gradients are those of the magnetic state, whose order, uneven filling of the orbitals or slight distortion can give a site a gradient or an asymmetry that the structure's symmetry forbids. Where it makes a site's atoms differ, the largest is given. An NQR line leaves out the hyperfine field of that order, which would split it.", "Our tests had no ²H, and no ¹⁴N in a molecule. Where water or a CH₃, NH₃ or NH₄ group turns, a measured coupling is an average, and can be far smaller.", "The remaining notes are on the crystal's structure and ground state.", "Without a U, the gap in r²SCAN+rVV10 of a compound with moments on an open d shell can be several times too narrow.", "r²SCAN+rVV10 can choose the wrong magnetic order, or give one to a crystal that really has none."], "caution": "Some of these results are doubtful; see the notes after them.", "values": {"sites": {"N": {"Vzz_1e21_V_per_m2": 1.51, "asymmetry": 0.94, "isotope": "14N", "quadrupole_coupling_size_MHz": 0.744, "highest_NQR_line_MHz": 0.734}, "H1": {"Vzz_1e21_V_per_m2": 2.79, "asymmetry": 0.08, "isotope": "2H", "quadrupole_coupling_size_MHz": 0.193, "highest_NQR_line_MHz": 0.149}, "H2": {"Vzz_1e21_V_per_m2": 2.96, "asymmetry": 0.01, "isotope": "2H", "quadrupole_coupling_size_MHz": 0.205, "highest_NQR_line_MHz": 0.154}, "H3": {"Vzz_1e21_V_per_m2": 2.73, "asymmetry": 0.08, "isotope": "2H", "quadrupole_coupling_size_MHz": 0.188, "highest_NQR_line_MHz": 0.145}, "H4": {"Vzz_1e21_V_per_m2": 2.92, "asymmetry": 0.03, "isotope": "2H", "quadrupole_coupling_size_MHz": 0.202, "highest_NQR_line_MHz": 0.153}, "H5": {"Vzz_1e21_V_per_m2": 2.76, "asymmetry": 0.1, "isotope": "2H", "quadrupole_coupling_size_MHz": 0.191, "highest_NQR_line_MHz": 0.147}, "H6": {"Vzz_1e21_V_per_m2": 2.77, "asymmetry": 0.08, "isotope": "2H", "quadrupole_coupling_size_MHz": 0.191, "highest_NQR_line_MHz": 0.147}, "H7": {"Vzz_1e21_V_per_m2": 2.78, "asymmetry": 0.07, "isotope": "2H", "quadrupole_coupling_size_MHz": 0.192, "highest_NQR_line_MHz": 0.147}, "H8": {"Vzz_1e21_V_per_m2": 2.73, "asymmetry": 0.08, "isotope": "2H", "quadrupole_coupling_size_MHz": 0.188, "highest_NQR_line_MHz": 0.145}, "Mn": {"Vzz_1e21_V_per_m2": 1.6, "asymmetry": 0.89, "isotope": "55Mn", "quadrupole_coupling_size_MHz": 12.8, "highest_NQR_line_MHz": 3.43}, "C1": {"Vzz_1e21_V_per_m2": 4.19, "asymmetry": 0.04}, "C2": {"Vzz_1e21_V_per_m2": 4.07, "asymmetry": 0.02}, "Cl1": {"Vzz_1e21_V_per_m2": -5.55, "asymmetry": 0.51, "Vzz_axis": "at 80° to the line to its nearest atom, an H", "isotope": "35Cl", "quadrupole_coupling_size_MHz": 11.0, "highest_NQR_line_MHz": 5.71}, "Cl2": {"Vzz_1e21_V_per_m2": -6.01, "asymmetry": 0.36, "Vzz_axis": "at 89° to its shortest bond (to Mn)", "isotope": "35Cl", "quadrupole_coupling_size_MHz": 11.9, "highest_NQR_line_MHz": 6.06}, "Cl3": {"Vzz_1e21_V_per_m2": -4.91, "asymmetry": 0.43, "Vzz_axis": "at 19° to the line to its nearest atom, an H", "isotope": "35Cl", "quadrupole_coupling_size_MHz": 9.7, "highest_NQR_line_MHz": 4.99}}}, "structure": {"cell": {"a": 8.592, "b": 13.032, "c": 6.342, "beta": 99.45}, "sites": [["N", "4e", 0.2304, 0.0552, 0.179], ["H", "4e", 0.1172, 0.0409, 0.4466], ["H", "4e", 0.1286, 0.0733, 0.0764], ["H", "4e", 0.191, 0.1656, 0.4051], ["H", "4e", 0.2454, 0.523, 0.6721], ["H", "4e", 0.3244, 0.0646, 0.5048], ["H", "4e", 0.3499, 0.1894, 0.1142], ["H", "4e", 0.3669, 0.0843, 0.9387], ["H", "4e", 0.4737, 0.0839, 0.2057], ["Mn", "4e", 0.1968, 0.745, 0.0215], ["C", "4e", 0.2146, 0.0837, 0.4009], ["C", "4e", 0.365, 0.1068, 0.1033], ["Cl", "4e", -0.0052, 0.6684, 0.7193], ["Cl", "4e", 0.1919, 0.6025, 0.2802], ["Cl", "4e", 0.3939, 0.6669, 0.8144]], "relaxed_in": "r²SCAN+rVV10", "starting_structure": "a calculated one from the Materials Project"}, "ground_state": {"method": "r²SCAN+rVV10", "program": "dft", "energy_above_hull_meV_per_atom": 57, "magnetic_order": "antiferromagnetic"}, "notes_on_the_results": {"notes": ["By Löwdin's projections, Cl1's p orbital along the axis of Vzz holds 1.95 electrons, and the two across it 1.86 each on average; Cl2's p orbital along the axis of Vzz holds 1.95 electrons, and the two across it 1.86 each on average; Cl3's p orbital along the axis of Vzz holds 1.93 electrons, and the two across it 1.87 each on average. These counts move charge from anions to cations, so they compare only between sites with like neighbours, and to about 0.03 electron. In our tests an imbalance of under 0.2 electron followed the gradient poorly.", "Where the asymmetry is near 1, Vzz's sign and axis say little."]}, "run_times": {"this_property": ["r²SCAN+rVV10 single point with electric field gradients (60 atoms, 60 k-points, spin-polarised): 88 s on 16 vCPUs (AMD EPYC).", "r²SCAN+rVV10 single point (60 atoms, 60 k-points, spin-polarised): 2.2 min on 16 vCPUs (AMD EPYC).", "Together these used 59 vCPU-minutes."]}}